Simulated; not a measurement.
{"molecule": "Bi(OH)", "what": "The cross section and rate for the ionisation of hydroxobismuth by electrons, with its polarisability, in the gas", "formula": "HBiO", "ligands": {"OH": "hydroxo"}, "about": "Each species is calculated as one molecule in vacuum, in its lowest form found. Molecules are chosen to fill series, and some have never been made.", "series": ["The ions of M(OH), in the gas", "The ions of BiX, in the gas", "The ions of Bi(OH)ₙ, in the gas"], "method": {"structure": "The lowest form found of the neutral, a triplet, from starts that the learned potential OrbMol-v2 proposed. It was relaxed in ωB97X-D3(BJ), in PySCF.", "cross_section": "The binary-encounter-Bethe (BEB) model of Kim and Rudd (Phys. Rev. A 50, 3954), a formula with no fitted constant, on the binding and kinetic energies of Hartree–Fock orbitals from PySCF 2.15.1. Those are in def2-TZVP. The level with the largest share (93%) of the orbital that ωB97X-D3(BJ)'s ion lacks is moved to ωB97M-V's vertical ionisation energy, as is any that lies above that, and the others keep Hartree–Fock's energies, which are often too deep. The rates depend strongly on those levels, so they're rougher than the peak. It's the total over all the ions that a collision gives, but leaves out excitation followed by autoionisation. Orbitals of like energies are listed together. Atoms beyond Ne have that basis uncontracted, and SBKJC core potentials, after Huo and Kim (Chem. Phys. Lett. 319, 576). Ionisation from those cores is left out.", "on_G₀W₀'s_levels": "The same sum, on ωB97X-D3(BJ)'s orbitals in that basis, with their binding energies from PySCF's G₀W₀ (density-fitted, by analytic continuation), and with no level moved. Each estimates a band of the photoelectron spectrum, without spin–orbit coupling, though beyond about 20 eV a real band often breaks up into satellites. Levels that DFT puts deeper than 40 eV only keep DFT's energies, and are marked so. A level's make-up is Löwdin's, in the free atoms' orbitals. Each spin has levels of its own, which only roughly stand for the ion's multiplets.", "dipole_and_polarisability": "ωB97M-V without its VV10 term, in PySCF, with all electrons in x2c-TZVPPall and diffuse functions. The polarisability is the electronic part alone, from the dipole in small static fields."}, "checks_against_measurements": ["On 13 measured peak cross sections of main-group molecules (etchants, CO2 and halides of Si, Ga, Ge and Sn), BEB on Hartree–Fock's levels is off by a mean of 1.54 Å² (20.6%), and it misses the limits that were set beforehand (20% in values, 50% in their differences, and 85% of those with the right sign). Its mean signed error is -9.8%, and its largest is 3.71 Å². Its differences between related molecules are 38% off, and 10 of the 11 that are clearly not zero have the right sign. On those 13, BEB on G₀W₀'s levels is off by 22.7%, and misses the limits too. On 7 more (alcohols, oxides of nitrogen and C2H2), which are too few to judge, the two are off by 12.5% and 20.6%, or 16.1% and 19.5% with a rough value for SiMe4.", "The rates, and the cross sections away from the peak, aren't checked.", "On 240 measured photoelectron bands up to 20 eV, of 50 small closed-shell molecules with no metal (matched in order), G₀W₀ is off by a mean of 0.24 eV (1.6%) and at most 1.0 eV, which passes the limit of 3% that was set beforehand. On 58 measured first bands of closed shells, many with heavy atoms, G₀W₀ is off by a mean of 0.15 eV (1.3%) and at most 0.5 eV, which passes the limit of 3% that was set beforehand. Radicals' aren't checked.", "On 16 measured polarisabilities (of hydrides, halides, three metallocenes and OsO4), ωB97M-V is off by a mean of 0.31 Å³ (3.6%), which passes the limit of 6% that was set beforehand, as do its trends. It had no case like this one, so this counts as unchecked."], "vertical_ionisation_energy_eV": {"ωB97M-V": 7.85, "PBE0-D3(BJ)": 7.9, "r²SCAN-D4": 7.91, "B2GP-PLYP-D3(BJ)": 7.78, "CCSD(T)": 7.8}, "Hartree–Fock_orbitals_[binding_eV,kinetic_eV,electrons]": [[8.3, 14.7, 1, "moved to the ionisation energy"], [8.6, 12.1, 1], [12.0, 42.0, 1], [12.6, 55.7, 1], [12.7, 47.5, 1], [13.5, 55.5, 1], [15.6, 42.7, 1], [16.6, 49.0, 1], [18.6, 28.7, 1], [21.3, 16.2, 1], [34.7, 71.1, 2], [558.6, 794.5, 2]], "BEB_cross_section_Å²": {"8 eV": 0.0269, "10 eV": 0.629, "12 eV": 1.26, "15 eV": 2.25, "20 eV": 3.67, "30 eV": 5.42, "50 eV": 6.52, "70 eV": 6.57, "100 eV": 6.17, "200 eV": 4.71, "500 eV": 2.7, "1000 eV": 1.62}, "its_peak": {"eV": 61, "Å²": 6.61}, "BEB_rate_coefficient_for_Maxwellian_electrons_m³_per_s": {"kT = 2 eV": {"value": 6.5e-16, "with_the_methods'_highest_and_lowest_ionisation_energies": [6.3e-16, 6.7e-16]}, "kT = 3 eV": {"value": 3.5e-15, "with_the_methods'_highest_and_lowest_ionisation_energies": [3.4e-15, 3.6e-15]}, "kT = 5 eV": {"value": 1.6e-14, "with_the_methods'_highest_and_lowest_ionisation_energies": [1.6e-14, 1.6e-14]}, "kT = 10 eV": {"value": 6.1e-14, "with_the_methods'_highest_and_lowest_ionisation_energies": [6.1e-14, 6.2e-14]}}, "on_G₀W₀'s_levels": {"G₀W₀_levels_[binding_eV,kinetic_eV,electrons,make-up]": [[8.0, 17.7, 1, "86% Bi 6p"], [8.3, 13.2, 1, "93% Bi 6p"], [11.1, 54.5, 1, "92% O 2p"], [11.3, 48.5, 1, "73% O 2p"], [11.8, 51.7, 2, "82% O 2p"], [14.7, 46.9, 1, "56% O 2p"], [15.3, 50.0, 1, "63% O 2p"], [17.8, 21.1, 1, "68% Bi 6s, 27% O 2p"], [19.2, 16.2, 1, "81% Bi 6s"], [29.7, 71.1, 2, "74% O 2s"], [522.3, 793.9, 2, "100% O 1s", "DFT's"]], "BEB_cross_section_Å²": {"8 eV": 0.000909, "10 eV": 0.601, "12 eV": 1.28, "15 eV": 2.4, "20 eV": 3.96, "30 eV": 5.86, "50 eV": 7.07, "70 eV": 7.12, "100 eV": 6.69, "200 eV": 5.1, "500 eV": 2.92, "1000 eV": 1.75}, "its_peak": {"eV": 61, "Å²": 7.17}, "BEB_rate_coefficient_for_Maxwellian_electrons_m³_per_s": {"kT = 2 eV": 6.5e-16, "kT = 3 eV": 3.6e-15, "kT = 5 eV": 1.7e-14, "kT = 10 eV": 6.6e-14}, "agreement": "Its first level, at 7.99 eV, is 1% above ωB97M-V's vertical ionisation energy without its spin–orbit shift. Its peak is 8% above that on Hartree–Fock's levels, and its rate at kT = 3 eV is 4% above theirs."}, "in_ωB97M-V": {"dipole_moment_D": 2.06, "mean_polarisability_Å³": 7.88}, "atoms_in_ωB97X-D3(BJ)_Å": "Bi 0.000 0.000 0.000; O -0.924 0.317 -1.823; H -0.446 0.941 -2.377", "run_times": ["ωB97X-D3(BJ) relaxations of a neutral species, with its vibrations, and its single points in four functionals and with spin–orbit coupling, and its ions at that structure, its Hartree–Fock orbitals and its dipole in small fields, in PySCF (3 atoms): 209 s on 4 vCPUs (AMD EPYC).", "ωB97X-D3(BJ) single points of a neutral and its cation, with the neutral's Hartree–Fock orbitals and G0W0 levels, in PySCF (3 atoms): 15 s on 4 vCPUs (AMD EPYC)."]}